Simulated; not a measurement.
{"formula": "Ba2MnNbS6", "space_group": "R-3m", "property": "altermagnetism and spin splitting", "method": {"name": "r²SCAN", "program": "dft", "known_error": "Its classing of a given order agreed with a second analysis for all 137 antiferromagnets in our tests, so it is as sure as the calculated order and structure."}, "notes": ["The remaining notes are on the crystal's structure and ground state.", "Without a U, r²SCAN can turn an insulating sulfide or selenide with moments into a metal, as r²SCAN did GaV₄S₈ in our tests, though most such metals had no gap in HSE06 either.", "r²SCAN can give a metal moments that are too large, or that the real one lacks, and can choose the wrong order."], "values": {"is_altermagnet": false, "largest_spin_moment_within_a_sphere_μB": 3.61}, "structure": {"cell": {"a": 6.836, "c": 34.364}, "sites": [["Ba", "6c", 0, 0, 0.1216], ["Ba", "6c", 0, 0, 0.2928], ["Mn", "6c", 0, 0, 0.4141], ["Nb", "3a", 0, 0, 0], ["Nb", "3b", 0, 0, 0.5], ["S", "18h", 0.1664, 0.8336, 0.6255], ["S", "18h", 0.1652, 0.8348, 0.4568]], "relaxed_in": "r²SCAN", "starting_structure": "a calculated one from the Alexandria database"}, "ground_state": {"method": "r²SCAN", "program": "dft", "energy_above_hull_meV_per_atom": 48, "magnetic_order": "antiferromagnetic"}, "notes_on_the_results": {"notes": ["In the calculated order, spins are opposed in all of the Mn–Mn pairs at 5.90 Å and in 2/3 at 6.81 Å. The real crystal's pattern can be another.", "It isn't an altermagnet, since a translation takes one spin's atoms to the other's, which makes the two spins' bands the same at every k-point. None of the orders that were searched is one."]}}